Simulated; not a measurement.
{"formula": "La2Ni2Ir", "space_group": "Immm", "property": "relaxed structure and formation energy", "method": {"name": "r²SCAN", "program": "dft", "known_error": "On alloys and other crystals with few anions or none in our tests, it missed measured formation enthalpies by 0.05 eV per atom and volumes by 1.5% on average. Its competing phases and elements may have used any of our builds. Put on one zero, their energies agreed within 0.13 meV per atom in nine of ten, but about one magnetic run in fifty ended in another state."}, "notes": ["A learned potential took the relaxation's first steps, and DFT finished it. No distortion of lower symmetry was looked for, except any that an order of spins or orbitals brings, so the crystal may be unstable against one.", "The values with spin–orbit coupling rest on a further run, with no atom moved. All the others leave it out.", "The hull is built from a list of measured and predicted phases of these elements, in the same method. Most of those were relaxed by a learned potential and then loosely by DFT, which in a few left the potential's cell as it was.", "In our tests the cohesive energies of 22 transition metals missed by 0.4 eV per atom on average, and a compound carries its elements' errors in proportion.", "The states at the Fermi level are averaged over about 0.1 eV.", "The formation energy is relative to double hcp La, ferromagnetic fcc Ni and fcc Ir.", "Our list of phases has no other structure of this formula, so none was compared."], "values": {"formation_energy_eV_per_atom": -0.468, "energy_above_hull_meV_per_atom": 29, "cohesive_energy_eV_per_atom": 5.33, "band_gap_eV": 0.0, "states_at_fermi_level_per_eV_per_atom": 0.91, "unenhanced_sommerfeld_coefficient_mJ_per_K2_per_mol_of_atoms": 2.15, "density_g_per_cm3": 9.91, "volume_Å3_per_atom": 19.69, "magnetic_order": "none", "formation_energy_with_spin_orbit_eV_per_atom": -0.465, "band_gap_with_spin_orbit_eV": 0.0, "states_at_fermi_level_with_spin_orbit_per_eV_per_atom": 0.9, "dimensions_of_bonding": 3, "is_polar": false, "nearest_neighbours_Å": {"Ni–Ni": 2.42, "Ni–Ir": 2.6, "La–Ni": 2.92}, "neighbours": {"La": "6 Ni (2 at 2.92 and 4 at 3.11 Å), 4 Ir (2 at 2.99 and 2 at 3.51 Å) and 5 La (1 at 3.36 and 4 at 3.51 Å)", "Ni": "2 Ni at 2.42 and 2.53 Å, 2 Ir at 2.60 Å and 6 La (2 at 2.92 and 4 at 3.11 Å)", "Ir": "4 Ni at 2.60 Å and 8 La (4 at 2.99 and 4 at 3.51 Å) [distorted icosahedron]"}, "lowest_mixture_of_other_formulas": [{"formula": "La2Ni7", "space_group": "P6_3/mmc", "share_of_atoms": 0.514, "formation_energy_eV_per_atom": -0.257, "structure_is_from": "the Materials Project"}, {"formula": "La4Ir3", "space_group": "I-43d", "share_of_atoms": 0.333, "formation_energy_eV_per_atom": -0.76, "structure_is_by_analogy": true}, {"formula": "La5Ir3", "space_group": "P4/ncc", "share_of_atoms": 0.152, "formation_energy_eV_per_atom": -0.729, "structure_is_from": "the Materials Project"}], "energy_above_that_mixture_meV_per_atom": 29}, "structure": {"cell": {"a": 4.597, "b": 4.942, "c": 8.666}, "sites": [["La", "4i", 0, 0, 0.3064], ["Ni", "4g", 0, 0.2445, 0], ["Ir", "2b", 0, 0.5, 0.5]], "relaxed_in": "r²SCAN", "before_relaxation": {"source": "a calculated one from the Alexandria database", "space_group": "Immm", "cell": {"a": 4.611, "b": 5, "c": 8.68}, "sites": [["La", "4i", 0, 0, 0.3045], ["Ni", "4g", 0, 0.2481, 0], ["Ir", "2b", 0, 0.5, 0.5]]}}, "notes_on_the_results": {"notes": ["The relaxed crystal is itself among the listed phases, one from Alexandria.", "No lower state came from starting with parallel or opposed spins."]}, "run_times": {"relaxation_and_ground_state": ["The learned potential PET-OMat, first guess at the structure, which DFT may not use (5 atoms): 9 s on 4 vCPUs (Intel Xeon).", "r²SCAN single point, 18 runs: from 5 s (5 atoms, 320 k-points, light settings) to 68 s (10 atoms, 160 k-points, spin-polarised, light settings) on 4 vCPUs, summing to 6.5 min.", "r²SCAN relaxation (5 atoms, 432 k-points, 6 steps): 13 s on 4 vCPUs (Intel Xeon 6975P-C).", "r²SCAN single point with band energies (5 atoms, 576 k-points, bands at 320 k-points): 12 s on 4 vCPUs (Intel Xeon 6975P-C).", "r²SCAN single point with density of states (5 atoms, 245 k-points, 1,960-point k-mesh for the density of states): 17 s on 4 vCPUs (Intel Xeon 6975P-C).", "r²SCAN+SOC single point with density of states (5 atoms, 245 k-points, 1,960-point k-mesh for the density of states): 55 s on 4 vCPUs (Intel Xeon 6975P-C).", "Together these used 33 vCPU-minutes."]}}